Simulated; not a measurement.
{"formula": "Ba3Ag3Al", "space_group": "C2/m", "property": "orbital make-up of the electronic states", "method": {"name": "r²SCAN, with Löwdin's projections of the states", "program": "our DFT code", "known_error": "In our tests on 61 crystals, our DFT code and VASP agreed within 0.05 eV on a centre and 1 point on a share nine times in ten, but another choice of orbitals often changes a share by 10 to 60% of itself, and typically moves a centre by 0.1 eV, or by 0.3 for an early metal's d and 0.7 for a metal's p."}, "notes": ["Our DFT code projects the states on free atoms' orbitals, made orthogonal by Löwdin's method, and our own script averages over energy, so counts and shares are approximate.", "A shell's centre is the mean energy of the middle 80% of its filled states, over all its element's atoms, and its marks are the means around their 10% and 90% points. Its count includes its share of the bonds, so a formally empty shell has one too.", "Energies are from the Fermi level, and states are counted down to −12 eV, or −17 for Ba 5p and Al 3p. A shell may have gaps between its marks, so its centre is a mean and needn't be a level. Weight in a distant band can pull a mark far out, and the centre too.", "Densities of states are of both spins, and are converged to about 5%, except beside narrow peaks and in dips. Those at the Fermi level are averaged over about 0.1 eV, so beside a steep edge they take in its tail.", "The rest of the states lies in shells that aren't named, such as most elements' outer s, or in no orbital, as between the atoms. Most metals' empty p shells aren't projected on, so their neighbours' counts and shares take in part of that weight.", "The empty d shell of Ba is projected on for the shares, and not for the counts.", "The d shell of Ba is wide enough to take in part of the neighbours' states, so its weight at the Fermi level can be too high.", "These states are calculated without spin–orbit coupling, which would split Ba 5p."], "structure": {"cell": {"a": 12.622, "b": 4.76, "c": 16.582, "beta": 110.35}, "sites": [["Ba", "4i", 0.0254, 0, 0.3907], ["Ba", "4i", 0.1007, 0, 0.9208], ["Ba", "4i", 0.2462, 0, 0.2361], ["Ag", "4i", 0.3267, 0, 0.4582], ["Ag", "4i", 0.3997, 0, 0.92], ["Ag", "4i", 0.4427, 0, 0.7551], ["Al", "4i", 0.2558, 0, 0.5953]], "relaxed_in": "r²SCAN", "starting_structure": "a calculated one from the Alexandria database"}, "values": {"filled_shells": {"Ba 5p": {"electrons_per_atom": 6.0, "centre_eV": -14.39, "lower_mark_eV": -14.7, "upper_mark_eV": -14.0}, "Ag 4d": {"electrons_per_atom": 9.9, "centre_eV": -5.03, "lower_mark_eV": -5.5, "upper_mark_eV": -4.5}, "Al 3p": {"electrons_per_atom": 2.9, "centre_eV": -1.89, "lower_mark_eV": -5.9, "upper_mark_eV": -0.3}}, "states_at_the_fermi_level_per_eV_per_atom": 0.66, "mean_states_per_eV_per_atom_in_ranges_from_the_fermi_level": {"−1.5 to 0 eV": 0.48, "−0.3 to 0 eV": 0.59, "0 to 0.3 eV": 0.72, "0 to 1.5 eV": 0.99}, "shares_at_the_fermi_level_percent": {"Ba 5d": 57, "Al 3p": 16, "Ag 4d": 2, "the rest": 25}, "states_at_the_fermi_level_per_eV_per_atom_of_its_element": {"Ba 5d": 0.88, "Ag 4d": 0.037, "Al 3p": 0.73}}, "ground_state": {"method": "r²SCAN", "program": "our DFT code", "energy_above_hull_meV_per_atom": 39, "magnetic_order": "none"}, "notes_on_the_results": {"notes": ["Within 1.5 eV of the Fermi level the density of states, per eV and atom and averaged over about 0.1 eV, is highest (1.32) at +0.95 eV. Within 1.5 eV of the Fermi level it is lowest (0.27) at the lower end of that range."]}, "run_times": {"this_property": ["Our DFT code, r²SCAN single point with density of states, 2 runs (14 atoms, 8×8×8 k-mesh, 15×15×15 k-mesh for the density of states): 5.5 to 5.7 min each on 16 vCPUs (AMD EPYC).", "Of these, the runs added for the analysis of the shells (methods run: r²SCAN) used 89 vCPU-minutes.", "Of these, the runs added for the analysis of the Fermi level (methods run: r²SCAN) used 91 vCPU-minutes.", "A calculation may also rest on runs that weren't added for it."]}}